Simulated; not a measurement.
{"formula": "C22H20CoN6O10", "space_group": "P-1", "property": "electric field gradients and quadrupole couplings", "method": {"name": "r²SCAN+rVV10", "program": "dft", "known_error": "In our tests on 74 crystals, none a known magnet or with a U, 83 quadrupole couplings lay typically 10% from the measured ones, but small ones can be far off, and in four salts with nearly degenerate d orbitals Fe's Mössbauer splittings were mostly 1.6 to 3 times too large."}, "notes": ["The gradients are for atoms at rest. Vzz is the tensor's principal value of largest size. A coupling is the size of eQVzz/h, for the isotope's tabulated quadrupole moment Q (Stone, IAEA, INDC(NDS)-0833, 2021). A site's number counts its element's sites in the structure's order.", "The gradients are those of the magnetic state, whose order, uneven filling of the orbitals or slight distortion can give a site a gradient or an asymmetry that the structure's symmetry forbids. Where it makes a site's atoms differ, the largest is given. An NQR line leaves out the hyperfine field of that order, which would split it.", "Our tests had no ²H, and no ¹⁴N in a molecule. Where water or a CH₃, NH₃ or NH₄ group turns, a measured coupling is an average, and can be far smaller.", "The remaining notes are on the crystal's structure and ground state.", "Without a U, the gap in r²SCAN+rVV10 of a compound with moments on an open d shell can be several times too narrow.", "r²SCAN+rVV10 can choose the wrong magnetic order, or give one to a crystal that really has none."], "caution": "Some of these results are doubtful; see the notes after them.", "values": {"sites": {"Co": {"Vzz_1e21_V_per_m2": -28.1, "asymmetry": 0.07, "Vzz_axis": "towards a neighbouring N", "isotope": "59Co", "quadrupole_coupling_size_MHz": 285, "highest_NQR_line_MHz": 61.0}, "C1": {"Vzz_1e21_V_per_m2": -1.32, "asymmetry": 0.19}, "C2": {"Vzz_1e21_V_per_m2": 2.95, "asymmetry": 0.46}, "C3": {"Vzz_1e21_V_per_m2": 3.0, "asymmetry": 0.83}, "C4": {"Vzz_1e21_V_per_m2": -1.71, "asymmetry": 0.37}, "C5": {"Vzz_1e21_V_per_m2": 3.49, "asymmetry": 0.29}, "C6": {"Vzz_1e21_V_per_m2": 3.54, "asymmetry": 0.21}, "C7": {"Vzz_1e21_V_per_m2": 3.01, "asymmetry": 0.11}, "C8": {"Vzz_1e21_V_per_m2": -2.23, "asymmetry": 0.37}, "C9": {"Vzz_1e21_V_per_m2": 2.66, "asymmetry": 0.24}, "C10": {"Vzz_1e21_V_per_m2": 2.99, "asymmetry": 0.66}, "C11": {"Vzz_1e21_V_per_m2": 3.08, "asymmetry": 0.7}, "O1": {"Vzz_1e21_V_per_m2": 12.4, "asymmetry": 0.18, "isotope": "17O", "quadrupole_coupling_size_MHz": 7.68, "highest_NQR_line_MHz": 2.29}, "O2": {"Vzz_1e21_V_per_m2": 9.96, "asymmetry": 0.99, "isotope": "17O", "quadrupole_coupling_size_MHz": 6.17, "highest_NQR_line_MHz": 1.63}, "O3": {"Vzz_1e21_V_per_m2": -14.6, "asymmetry": 0.09, "isotope": "17O", "quadrupole_coupling_size_MHz": 9.05, "highest_NQR_line_MHz": 2.71}, "O4": {"Vzz_1e21_V_per_m2": -10.4, "asymmetry": 0.89, "isotope": "17O", "quadrupole_coupling_size_MHz": 6.47, "highest_NQR_line_MHz": 1.74}, "O5": {"Vzz_1e21_V_per_m2": -12.4, "asymmetry": 0.77, "isotope": "17O", "quadrupole_coupling_size_MHz": 7.69, "highest_NQR_line_MHz": 2.11}, "N1": {"Vzz_1e21_V_per_m2": -6.06, "asymmetry": 0.24, "isotope": "14N", "quadrupole_coupling_size_MHz": 2.99, "highest_NQR_line_MHz": 2.42}, "N2": {"Vzz_1e21_V_per_m2": 3.33, "asymmetry": 0.2, "isotope": "14N", "quadrupole_coupling_size_MHz": 1.64, "highest_NQR_line_MHz": 1.32}, "N3": {"Vzz_1e21_V_per_m2": -8.02, "asymmetry": 0.19, "isotope": "14N", "quadrupole_coupling_size_MHz": 3.96, "highest_NQR_line_MHz": 3.16}, "H1": {"Vzz_1e21_V_per_m2": 2.72, "asymmetry": 0.08, "isotope": "2H", "quadrupole_coupling_size_MHz": 0.188, "highest_NQR_line_MHz": 0.145}, "H2": {"Vzz_1e21_V_per_m2": 1.96, "asymmetry": 0.25, "isotope": "2H", "quadrupole_coupling_size_MHz": 0.135, "highest_NQR_line_MHz": 0.11}, "H3": {"Vzz_1e21_V_per_m2": 2.84, "asymmetry": 0.06, "isotope": "2H", "quadrupole_coupling_size_MHz": 0.196, "highest_NQR_line_MHz": 0.15}, "H4": {"Vzz_1e21_V_per_m2": 2.88, "asymmetry": 0.07, "isotope": "2H", "quadrupole_coupling_size_MHz": 0.199, "highest_NQR_line_MHz": 0.152}, "H5": {"Vzz_1e21_V_per_m2": 3.23, "asymmetry": 0.11, "isotope": "2H", "quadrupole_coupling_size_MHz": 0.223, "highest_NQR_line_MHz": 0.174}, "H6": {"Vzz_1e21_V_per_m2": 2.82, "asymmetry": 0.09, "isotope": "2H", "quadrupole_coupling_size_MHz": 0.195, "highest_NQR_line_MHz": 0.151}, "H7": {"Vzz_1e21_V_per_m2": 1.44, "asymmetry": 0.25, "isotope": "2H", "quadrupole_coupling_size_MHz": 0.099, "highest_NQR_line_MHz": 0.08}, "H8": {"Vzz_1e21_V_per_m2": 2.85, "asymmetry": 0.07, "isotope": "2H", "quadrupole_coupling_size_MHz": 0.197, "highest_NQR_line_MHz": 0.151}, "H9": {"Vzz_1e21_V_per_m2": 2.78, "asymmetry": 0.06, "isotope": "2H", "quadrupole_coupling_size_MHz": 0.192, "highest_NQR_line_MHz": 0.147}, "H10": {"Vzz_1e21_V_per_m2": 3.26, "asymmetry": 0.11, "isotope": "2H", "quadrupole_coupling_size_MHz": 0.225, "highest_NQR_line_MHz": 0.175}}}, "structure": {"cell": {"a": 4.912, "b": 6.427, "c": 18.702, "alpha": 80.95, "beta": 82.6, "gamma": 70.05}, "sites": [["Co", "1a", 0, 0, 0], ["C", "2i", 0.0532, 0.704, 0.1329], ["C", "2i", 0.0635, 0.0785, 0.4984], ["C", "2i", 0.1026, 0.4603, 0.2603], ["C", "2i", 0.1406, 0.6355, 0.2029], ["C", "2i", 0.1155, 0.373, 0.9106], ["C", "2i", 0.187, 0.1208, 0.5589], ["C", "2i", 0.2063, 0.9893, 0.6265], ["C", "2i", 0.2832, 0.9167, 0.1536], ["C", "2i", 0.298, 0.2979, 0.5506], ["C", "2i", 0.3374, 0.0365, 0.68], ["C", "2i", 0.4236, 0.3339, 0.6076], ["O", "2i", 0.0395, 0.6654, 0.7562], ["O", "2i", 0.1648, 0.2692, 0.9734], ["O", "2i", 0.198, 0.4322, 0.3192], ["O", "2i", 0.2039, 0.5333, 0.8834], ["O", "2i", 0.3802, 0.7902, 0.9522], ["N", "2i", 0.1447, 0.8798, 0.1032], ["N", "2i", 0.285, 0.7734, 0.2142], ["N", "2i", 0.4465, 0.2042, 0.6713], ["H", "2i", 0.0817, 0.1833, 0.4475], ["H", "2i", 0.109, 0.6159, 0.8073], ["H", "2i", 0.1233, 0.8509, 0.6381], ["H", "2i", 0.2869, 0.4055, 0.4994], ["H", "2i", 0.3461, 0.6689, 0.9324], ["H", "2i", 0.3867, 0.043, 0.1463], ["H", "2i", 0.3856, 0.7696, 0.2627], ["H", "2i", 0.3569, 0.9345, 0.7324], ["H", "2i", 0.5118, 0.4691, 0.6036], ["H", "2i", 0.5518, 0.7352, 0.9805]], "relaxed_in": "r²SCAN+rVV10", "starting_structure": "a measured one from the Crystallography Open Database"}, "ground_state": {"method": "r²SCAN+rVV10", "program": "dft", "energy_above_hull_meV_per_atom": 177, "magnetic_order": "ferromagnetic", "kind_of_order_is_decided_in_this_method": false}, "notes_on_the_results": {"notes": ["By Löwdin's projections, Co's d orbitals hold 7.26 electrons, and dxy + dx²−y² − (dxz + dyz)/2 − dz² is −0.91, with z along the axis of Vzz. These counts move charge from anions to cations, so they compare only between sites with like neighbours, and to about 0.03 electron. A positive imbalance makes Vzz more positive, but uneven p orbitals, which aren't counted, often outweigh it.", "Where the asymmetry is near 1, Vzz's sign and axis say little.", "The remaining notes are on the crystal's structure and ground state.", "Its volume ends 7% smaller than in the measured structure from which it began. The calculation leaves out thermal and zero-point expansion.", "The magnetic order is undecided, since the lowest states are too close to rank with confidence.", "The magnetic order is in doubt, since the runs that ranked the orders may have filled the orbitals differently."]}, "run_times": {"this_property": ["r²SCAN+rVV10 single point with electric field gradients (59 atoms, 70 k-points, spin-polarised): 3.0 min on 16 vCPUs (Intel Xeon).", "r²SCAN+rVV10 single point (59 atoms, 70 k-points, spin-polarised): 5.2 min on 16 vCPUs (Intel Xeon).", "Together these used 2.2 vCPU-hours."]}}